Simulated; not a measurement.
{"formula": "Rh13Ir3", "space_group": "Amm2", "property": "relaxed structure and formation energy", "method": {"name": "r²SCAN", "program": "dft", "known_error": "On alloys and other crystals with few anions or none in our tests, it missed measured formation enthalpies by 0.05 eV per atom and volumes by 1.5% on average. Its competing phases and elements may have used any of our builds. Put on one zero, their energies agreed within 0.13 meV per atom in nine of ten, but about one magnetic run in fifty ended in another state."}, "notes": ["A learned potential took the relaxation's first steps, and DFT finished it. No distortion of lower symmetry was looked for, except any that an order of spins or orbitals brings, so the crystal may be unstable against one.", "The values with spin–orbit coupling rest on a further run, with no atom moved. All the others leave it out.", "The hull is built from a list of measured and predicted phases of these elements, in the same method. Most of those were relaxed by a learned potential and then loosely by DFT, which in a few left the potential's cell as it was.", "In our tests the cohesive energies of 22 transition metals missed by 0.4 eV per atom on average, and a compound carries its elements' errors in proportion.", "The states at the Fermi level are averaged over about 0.1 eV.", "A label such as Rh1 counts that element's sites, in the structure's order.", "The formation energy is relative to fcc Rh and fcc Ir.", "Our list of phases has no other structure of this formula, so none was compared."], "structure": {"cell": {"a": 5.413, "b": 8.733, "c": 9.378}, "sites": [["Rh", "2a", 0, 0, 0], ["Rh", "2a", 0, 0, 0.4969], ["Rh", "2b", 0.5, 0, 0.497], ["Rh", "4c", 0.2512, 0, 0.7487], ["Rh", "4d", 0, 0.2501, 0.1654], ["Rh", "4e", 0.5, 0.2483, 0.1646], ["Rh", "8f", 0.2498, 0.2492, 0.9149], ["Ir", "2b", 0.5, 0, 0.9995], ["Ir", "4c", 0.2501, 0, 0.2484]], "relaxed_in": "r²SCAN", "before_relaxation": {"source": "a calculated one from the Alexandria database", "space_group": "Amm2", "cell": {"a": 5.492, "b": 8.809, "c": 9.459}, "sites": [["Rh", "2a", 0, 0, 0], ["Rh", "2a", 0, 0, 0.4964], ["Rh", "2b", 0.5, 0, 0.4966], ["Rh", "4c", 0.2517, 0, 0.7485], ["Rh", "4d", 0, 0.2499, 0.1659], ["Rh", "4e", 0.5, 0.2479, 0.1648], ["Rh", "8f", 0.25, 0.2492, 0.9152], ["Ir", "2b", 0.5, 0, 0.9996], ["Ir", "4c", 0.2502, 0, 0.2483]]}}, "values": {"formation_energy_eV_per_atom": 0.037, "energy_above_hull_meV_per_atom": 54, "cohesive_energy_eV_per_atom": 5.72, "band_gap_eV": 0.0, "states_at_fermi_level_per_eV_per_atom": 1.4, "unenhanced_sommerfeld_coefficient_mJ_per_K2_per_mol_of_atoms": 3.29, "density_g_per_cm3": 14.34, "volume_Å3_per_atom": 13.85, "magnetic_order": "none", "formation_energy_with_spin_orbit_eV_per_atom": 0.031, "band_gap_with_spin_orbit_eV": 0.0, "states_at_fermi_level_with_spin_orbit_per_eV_per_atom": 1.41, "dimensions_of_bonding": 3, "is_polar": true, "nearest_neighbours_Å": {"Rh–Ir": 2.66, "Rh–Rh": 2.68}, "neighbours": {"Rh1": "8 Rh (6 at 2.68 and 2 at 2.72 Å) and 4 Ir (2 at 2.69 and 2 at 2.71 Å) [anticuboctahedron]", "Rh2, Rh3, Rh5 and Rh7": "10 Rh at 2.68 to 2.72 Å and 2 Ir at 2.68 to 2.70 Å [anticuboctahedron]", "Rh4": "11 Rh at 2.68 to 2.72 Å and 1 Ir at 2.71 Å [anticuboctahedron]", "Rh6": "3 Ir (1 at 2.66 and 2 at 2.67 Å) and 9 Rh (5 at 2.70 and 4 at 2.71 Å) [anticuboctahedron]", "Ir1": "10 Rh (2 at 2.66, 4 at 2.68 and 4 at 2.71 Å) and 2 Ir at 2.70 Å [anticuboctahedron]", "Ir2": "9 Rh at 2.67 to 2.70 Å and 3 Ir (2 at 2.70 and 1 at 2.71 Å) [anticuboctahedron]"}, "lowest_mixture_of_other_formulas": [{"formula": "Rh4Ir", "space_group": "I4/m", "share_of_atoms": 0.938, "formation_energy_eV_per_atom": -0.018, "structure_is_from": "Alexandria"}, {"formula": "Rh", "share_of_atoms": 0.062}], "energy_above_that_mixture_meV_per_atom": 54}, "notes_on_the_results": {"notes": ["No lower state came from starting with parallel or opposed spins. The first, coarse run had moments, which died in the relaxation."]}, "run_times": {"relaxation_and_ground_state": ["The learned potential PET-MAD, first guess at the structure, which DFT may not use (16 atoms): 8 s on 4 vCPUs (AMD EPYC).", "r²SCAN single point, 2 runs (16 atoms): 28 s (160 k-points, light settings) and 40 s (48 k-points, spin-polarised) on 4 vCPUs (Intel Xeon).", "r²SCAN single point, 22 runs (16 atoms): from 14 s to 87 s (both of those: 160 k-points, spin-polarised, light settings) on 16 vCPUs, summing to 14 min.", "r²SCAN relaxation, 3 runs (16 atoms): from 68 s to 85 s (both of those: 180 k-points, spin-polarised, 5 steps) on 16 vCPUs (Intel Xeon), summing to 3.7 min.", "r²SCAN single point with band energies (16 atoms, 200 k-points, bands at 171 k-points): 45 s on 16 vCPUs (Intel Xeon).", "r²SCAN single point with density of states (16 atoms, 90 k-points, 720-point k-mesh for the density of states): 29 s on 16 vCPUs (Intel Xeon).", "r²SCAN+SOC single point with density of states (16 atoms, 90 k-points, 720-point k-mesh for the density of states): 2.9 min on 16 vCPUs (Intel Xeon).", "Together these used 6.0 vCPU-hours."]}}